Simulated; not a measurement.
{"formula": "LiSrAs", "space_group": "Pnma", "property": "effective masses", "method": {"name": "r²SCAN without spin–orbit coupling or phonons, as the bare bands' conductivity masses, averaged over each edge's carriers at 300 K", "program": "The DFT code and BoltzTraP2 26.3.1", "known_error": "In our tests against HSE06 with spin–orbit coupling, r²SCAN's mean masses were 8% off for the electrons of 12 semiconductors and 13% off for the holes of nine, which were mostly too light."}, "notes": ["A carrier's mass is the harmonic mean over directions.", "The distance to the next band is the least at one k-point, among the states within 0.1 eV of the edge.", "The remaining notes are on the crystal's structure and ground state.", "The gap in r²SCAN is typically 20 to 30% too narrow, by our tests."], "values": {"electron_mass_mₑ": 0.49, "electron_masses_by_direction_mₑ": {"along b": 0.23, "along a": 0.91, "along c": 1.3}, "electron_density_of_states_mass_mₑ": 0.66, "effective_density_of_conduction_states_at_300_K_per_cm3": 1.3e+19, "conduction_bottom_at": "Γ", "distance_to_the_next_conduction_band_eV": 0.39, "hole_mass_mₑ": 0.51, "hole_masses_by_direction_mₑ": {"along a": 0.29, "along c": 0.69, "along b": 0.97}, "hole_density_of_states_mass_mₑ": 0.58, "effective_density_of_valence_states_at_300_K_per_cm3": 1.1e+19, "valence_top_at": "Γ", "distance_to_the_next_valence_band_eV": 0.03}, "structure": {"cell": {"a": 7.632, "b": 4.512, "c": 8.086}, "sites": [["Li", "4c", 0.1533, 0.25, 0.0702], ["Sr", "4c", 0.0078, 0.25, 0.7036], ["As", "4c", 0.2764, 0.25, 0.4048]], "relaxed_in": "r²SCAN", "starting_structure": "a measured one from the Crystallography Open Database"}, "ground_state": {"method": "r²SCAN", "program": "dft", "energy_above_hull_meV_per_atom": 0, "magnetic_order": "none"}, "run_times": {"this_property": ["r²SCAN single point with band energies (12 atoms, 45 k-points, bands at 48 k-points): 9 s on 4 vCPUs (AMD EPYC).", "r²SCAN single point with band energies, 5 runs (12 atoms, 45 k-points): from 7 s (bands at 179 k-points) to 12 s (bands at 320 k-points) on 16 vCPUs (AMD EPYC), summing to 45 s.", "BoltzTraP2, band interpolation and Boltzmann transport (12 atoms, 5 bands, 612 irreducible k-points): 12 s on 4 vCPUs (Intel Xeon).", "Together these used 13 vCPU-minutes."]}}